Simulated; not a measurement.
{"material": "amorphous SiO₂/largely crystalline HfO₂ with an oxide layer of 50% Li and 50% Nb", "family": "dipole layers between amorphous silica and largely crystalline hafnia", "design": {"dopant": "Li", "codopant": "Nb", "share": 50}, "added_cations_1e14_per_cm2": {"Li": 3.63, "Nb": 3.63}, "method": "Learned potentials made this structure. NEP89 quenched the two films, and PET-MAD relaxed them, and then, with every mass set to 25 u, melted the middle of the stack at 5000 K, held it at 3200 K for 4.5 ps, cooled it to 1400 K in 9 ps and then to 100 K, and relaxed it. r²SCAN at 500 eV (PAW, Γ point, dipole correction) then relaxed it for up to 12 steps, towards 0.12 eV/Å. Atoms tagged 0 stayed where the potentials put them, and those tagged 2 moved as one body. The undoped stacks' and crystalline oxides' values were calculated beforehand in the DFT code, with the same PAW files. A threshold shift is the vacuum step of a blank, which is the same stack with a layer of HfO₂, less this stack's.", "check_against_measurements": "This method missed its check: for six elements, differences between mean shifts were 0.32 V off, where 0.25 was allowed and predicting no change gives 0.44. That supports a large change's direction, and not its size. The other quantities are unchecked. No measured shift was compared for Li. No measured shift was compared for Nb.", "limits": "There is no silicon channel, gate metal or fixed charge, and the layer was put at the interface by hand. The potentials have no explicit long-range electrostatics. PET-MAD's energies favour large dipoles more than r²SCAN's do, so it probably exaggerates differences between layers. The slab's free faces can set its gap. The melt's height is fixed by an assumed volume for each oxide, which the added thickness mostly repeats.", "note": "This is one small glass. Its step scatters from glass to glass by 0.6 to 1.2 V, depending on the layer, so only the mean of many is a prediction. A state's shares are as the DFT code divides it among the atoms, and another division would give other shares.", "zero_of_the_shifts": "The blank only adds HfO₂ to HfO₂, which should shift nothing, yet its vacuum step lies 0.26 ± 0.05 V from that of the stack with no layer, for an unknown cause. So the zero of these shifts is unsure by about that much, and those from the blank were mostly more negative than the measured ones.", "threshold_shift_of_all_cells_V": {"mean": -0.575, "standard_error": 0.079, "cells": 125, "mean_from_the_stack_with_no_layer": -0.315}, "r2SCAN": {"vacuum_step_hafnia_less_silica_eV": -0.542, "slab_gap_eV": 2.977, "highest_filled_state_shares": {"O": 0.93, "Si": 0.04, "Hf": 0.0, "Nb": 0.0, "Li": 0.03}, "lowest_empty_state_shares": {"O": 0.3, "Si": 0.02, "Hf": 0.02, "Nb": 0.65, "Li": 0.01}, "threshold_shift_V": -1.002, "largest_force_left_eV_per_angstrom": 0.062, "dopants": {"Li": {"effective_coordination_number": 3.11, "oxygen_bond_angstrom": 1.919, "share_of_its_oxygens_on_Si": 0.36, "share_of_its_oxygens_on_Hf": 0.64}, "Nb": {"effective_coordination_number": 4.8, "oxygen_bond_angstrom": 1.941, "share_of_its_oxygens_on_Si": 0.35, "share_of_its_oxygens_on_Hf": 0.6}}, "Si_O_Si_bridges": 42, "oxygens_on_one_Si": 12, "O_O_bonds": 0}, "structure_from_the_learned_potentials": {"cell_angstrom": [10.5, 10.5, 29.0], "elements": "O Si Si Si O O O Si O O O O O O O Si O O Si Si O O Si O O Si O O Si O Si O Si O Si O O O Si O O O O O Si Si O O O Si O O O O Si O O Si O O O O O Si O Si O Si Si Si O O O O O Hf O Hf O O Hf Hf Hf Hf Hf O O O Hf O O O O Hf O Hf O O O O O O O O O O O O O Hf O Hf Hf O Hf Hf O O O O Hf Hf O O O Hf O O Hf O Hf Hf Hf O O O Hf O O O O Hf O O Nb O O O Nb Li O Li O O Li O O Nb O O Nb O O Li", "tags": "11101010011010101100010010001110100001111110111101101010100001010011101011112111111121212122222122121222122212212221111121112221112222112212212111111111111111111111", "positions_angstrom": [[7.345, 7.137, 13.398], [5.726, 9.284, 10.389], [0.442, 6.014, 14.467], [6.634, 8.382, 7.679], [3.038, 5.442, 17.932], [3.826, 2.789, 8.994], [9.936, 0.905, 11.91], [9.465, 2.589, 8.447], [0.504, 2.255, 7.983], [8.647, 9.208, 12.677], [1.879, 8.595, 9.145], [0.215, 10.23, 7.94], [1.599, 9.514, 15.608], [9.564, 5.928, 6.259], [4.339, 9.69, 9.614], [0.152, 10.073, 6.305], [10.19, 3.595, 12.01], [2.904, 9.108, 11.513], [8.408, 1.641, 6.01], [4.251, 2.934, 7.454], [5.741, 6.997, 7.681], [2.474, 7.676, 13.605], [5.97, 5.375, 7.602], [7.142, 5.053, 6.538], [1.925, 4.743, 8.852], [5.689, 0.572, 6.272], [8.088, 7.968, 7.136], [10.138, 7.206, 8.57], [9.286, 2.337, 11.599], [1.259, 5.355, 13.191], [5.721, 4.564, 10.49], [8.391, 1.663, 7.645], [2.967, 4.071, 9.798], [6.766, 9.087, 9.121], [2.854, 0.858, 6.318], [1.548, 0.157, 5.646], [4.211, 0.313, 5.602], [1.711, 0.507, 10.078], [0.476, 8.045, 9.768], [5.023, 6.129, 13.476], [4.191, 5.048, 10.319], [0.695, 9.355, 12.748], [2.24, 3.641, 11.224], [4.683, 4.481, 7.155], [9.921, 9.815, 11.889], [1.774, 8.25, 12.278], [5.688, 8.029, 11.455], [9.172, 2.386, 9.985], [3.076, 2.492, 6.393], [5.074, 5.168, 14.803], [9.967, 7.268, 14.039], [6.43, 4.784, 9.038], [9.964, 9.177, 10.376], [9.149, 4.119, 8.05], [6.115, 6.759, 12.421], [2.651, 0.53, 7.928], [1.006, 7.285, 11.145], [9.586, 7.378, 7.036], [9.504, 0.503, 5.611], [8.792, 3.213, 5.611], [6.974, 1.133, 5.421], [6.121, 0.11, 11.289], [6.045, 9.573, 6.766], [2.764, 9.685, 10.006], [5.433, 1.809, 7.309], [8.686, 4.574, 6.556], [7.862, 2.348, 12.33], [8.573, 8.08, 13.848], [1.23, 3.881, 12.459], [1.196, 0.878, 8.562], [5.117, 6.088, 16.131], [10.424, 8.464, 6.139], [6.324, 2.883, 17.71], [0.105, 4.918, 17.555], [1.473, 2.582, 19.948], [6.789, 3.839, 19.461], [10.16, 1.239, 21.764], [10.024, 4.025, 19.449], [6.482, 0.991, 14.145], [5.116, 5.116, 19.298], [10.289, 3.345, 16.203], [6.688, 2.286, 15.741], [1.412, 1.334, 18.31], [6.774, 9.079, 19.483], [6.66, 5.018, 23.152], [10.195, 2.534, 18.092], [4.911, 8.97, 23.516], [4.785, 7.805, 19.818], [4.911, 7.602, 22.046], [3.05, 7.924, 17.608], [3.155, 3.767, 21.566], [6.66, 6.485, 21.758], [10.163, 3.767, 21.569], [10.159, 5.016, 23.155], [3.158, 1.238, 21.761], [6.322, 9.255, 15.982], [4.907, 3.72, 23.517], [1.412, 8.966, 23.518], [1.322, 10.299, 19.754], [10.159, 6.486, 21.762], [5.105, 10.332, 19.421], [1.412, 3.719, 23.529], [1.409, 0.909, 23.579], [8.41, 0.913, 23.578], [1.423, 6.574, 15.73], [8.406, 6.164, 23.576], [6.667, 3.765, 21.569], [4.911, 0.911, 23.571], [4.899, 2.577, 19.926], [4.91, 2.352, 22.045], [6.667, 9.015, 21.563], [3.127, 9.229, 19.414], [1.409, 7.601, 22.043], [1.408, 6.163, 23.576], [8.41, 7.603, 22.044], [1.257, 6.496, 18.159], [4.497, 8.914, 15.303], [8.345, 10.256, 19.223], [6.18, 3.99, 14.791], [1.523, 7.803, 19.83], [10.16, 10.263, 23.149], [4.739, 6.632, 18.05], [10.38, 0.001, 17.811], [8.622, 2.34, 15.87], [3.161, 6.487, 21.762], [6.662, 10.266, 23.148], [10.162, 9.015, 21.562], [8.376, 2.592, 19.962], [4.773, 1.431, 18.16], [8.46, 7.936, 19.956], [1.409, 2.354, 22.052], [8.412, 2.356, 22.05], [3.159, 10.262, 23.148], [8.415, 3.721, 23.527], [3.614, 4.309, 14.892], [8.314, 5.026, 19.161], [3.159, 5.015, 23.153], [6.663, 1.237, 21.758], [6.268, 8.163, 17.649], [4.911, 6.163, 23.579], [8.413, 8.969, 23.519], [3.13, 4.077, 19.542], [3.159, 9.014, 21.561], [3.145, 2.756, 18.081], [6.086, 1.629, 12.385], [8.14, 8.807, 15.238], [6.56, 5.555, 11.458], [5.726, 3.069, 11.132], [10.079, 9.239, 19.298], [10.251, 9.266, 16.384], [3.098, 0.193, 17.962], [8.745, 1.338, 18.348], [1.59, 2.758, 13.578], [10.295, 7.968, 17.92], [0.317, 5.236, 8.577], [6.354, 0.436, 16.94], [10.004, 4.821, 14.947], [3.202, 2.476, 14.622], [4.249, 1.95, 13.172], [1.304, 5.154, 19.744], [2.72, 8.208, 15.458], [1.591, 2.406, 16.107], [4.392, 1.848, 15.958], [2.826, 4.061, 16.728]]}, "structure_after_r2SCAN": {"cell_angstrom": [10.5, 10.5, 29.0], "elements": "O Si Si Si O O O Si O O O O O O O Si O O Si Si O O Si O O Si O O Si O Si O Si O Si O O O Si O O O O O Si Si O O O Si O O O O Si O O Si O O O O O Si O Si O Si Si Si O O O O O Hf O Hf O O Hf Hf Hf Hf Hf O O O Hf O O O O Hf O Hf O O O O O O O O O O O O O Hf O Hf Hf O Hf Hf O O O O Hf Hf O O O Hf O O Hf O Hf Hf Hf O O O Hf O O O O Hf O O Nb O O O Nb Li O Li O O Li O O Nb O O Nb O O Li", "tags": "11101010011010101100010010001110100001111110111101101010100001010011101011112111111121212122222122121222122212212221111121112221112222112212212111111111111111111111", "positions_angstrom": [[7.115, 7.24, 13.501], [5.7, 9.268, 10.359], [0.381, 5.876, 14.327], [6.634, 8.382, 7.679], [3.024, 5.232, 17.719], [3.826, 2.789, 8.994], [9.881, 0.857, 11.927], [9.465, 2.589, 8.447], [0.504, 2.255, 7.983], [8.6, 9.072, 12.544], [1.88, 8.6, 9.112], [0.215, 10.23, 7.94], [1.592, 9.398, 15.469], [9.564, 5.928, 6.259], [4.316, 9.667, 9.584], [0.152, 10.073, 6.305], [10.145, 3.561, 11.911], [2.857, 9.118, 11.494], [8.408, 1.641, 6.01], [4.251, 2.934, 7.454], [5.741, 6.997, 7.681], [2.452, 7.562, 13.493], [5.97, 5.375, 7.602], [7.142, 5.053, 6.538], [2.012, 4.805, 8.747], [5.689, 0.572, 6.272], [8.088, 7.968, 7.136], [10.138, 7.206, 8.57], [9.233, 2.287, 11.579], [1.242, 5.29, 13.056], [5.734, 4.585, 10.496], [8.391, 1.663, 7.645], [2.986, 4.099, 9.739], [6.766, 9.087, 9.121], [2.854, 0.858, 6.318], [1.548, 0.157, 5.646], [4.211, 0.313, 5.602], [1.706, 0.515, 10.073], [0.477, 8.054, 9.733], [4.922, 5.961, 13.325], [4.199, 5.062, 10.321], [0.644, 9.287, 12.73], [2.192, 3.617, 11.092], [4.683, 4.481, 7.155], [9.885, 9.769, 11.854], [1.742, 8.21, 12.226], [5.605, 8.015, 11.421], [9.135, 2.31, 9.962], [3.076, 2.492, 6.393], [5.005, 4.911, 14.586], [9.857, 7.078, 13.856], [6.43, 4.784, 9.038], [9.976, 9.196, 10.324], [9.149, 4.119, 8.05], [6.02, 6.748, 12.394], [2.651, 0.53, 7.928], [0.984, 7.262, 11.083], [9.586, 7.378, 7.036], [9.504, 0.503, 5.611], [8.792, 3.213, 5.611], [6.974, 1.133, 5.421], [6.129, 0.1, 11.203], [6.045, 9.573, 6.766], [2.747, 9.688, 9.988], [5.433, 1.809, 7.309], [8.686, 4.574, 6.556], [7.823, 2.315, 12.324], [8.535, 8.005, 13.765], [1.191, 3.827, 12.333], [1.196, 0.878, 8.562], [5.153, 5.765, 15.943], [10.424, 8.464, 6.139], [6.296, 2.669, 17.477], [0.126, 4.638, 17.313], [1.422, 2.304, 19.705], [6.788, 3.591, 19.234], [10.134, 0.948, 21.517], [10.02, 3.735, 19.203], [6.425, 0.763, 13.997], [5.11, 4.86, 19.056], [10.289, 3.093, 15.941], [6.663, 2.094, 15.546], [1.362, 1.046, 18.09], [6.741, 8.821, 19.247], [6.634, 4.728, 22.906], [10.17, 2.273, 17.809], [4.886, 8.68, 23.27], [4.775, 7.537, 19.582], [4.886, 7.312, 21.8], [3.044, 7.702, 17.4], [3.13, 3.477, 21.32], [6.634, 6.195, 21.511], [10.138, 3.477, 21.323], [10.134, 4.726, 22.909], [3.132, 0.948, 21.515], [6.337, 9.071, 15.746], [4.881, 3.43, 23.271], [1.387, 8.676, 23.272], [1.292, 10.02, 19.523], [10.133, 6.196, 21.516], [5.075, 10.07, 19.185], [1.386, 3.429, 23.283], [1.383, 0.619, 23.332], [8.384, 0.622, 23.331], [1.352, 6.445, 15.574], [8.38, 5.874, 23.33], [6.641, 3.475, 21.323], [4.885, 0.62, 23.324], [4.876, 2.315, 19.685], [4.885, 2.061, 21.799], [6.642, 8.724, 21.317], [3.105, 8.975, 19.192], [1.383, 7.311, 21.797], [1.383, 5.873, 23.33], [8.385, 7.313, 21.798], [1.222, 6.239, 17.941], [4.489, 8.719, 15.132], [8.3, 9.998, 19.034], [6.092, 3.711, 14.45], [1.499, 7.529, 19.599], [10.134, 9.973, 22.903], [4.738, 6.381, 17.819], [10.299, -0.243, 17.62], [8.596, 2.159, 15.595], [3.136, 6.197, 21.515], [6.636, 9.976, 22.902], [10.136, 8.725, 21.316], [8.357, 2.314, 19.705], [4.739, 1.191, 17.942], [8.434, 7.663, 19.701], [1.383, 2.064, 21.806], [8.386, 2.065, 21.804], [3.133, 9.972, 22.902], [8.389, 3.431, 23.281], [3.547, 4.082, 14.697], [8.319, 4.757, 18.926], [3.133, 4.725, 22.907], [6.638, 0.947, 21.512], [6.249, 7.944, 17.382], [4.886, 5.873, 23.333], [8.388, 8.679, 23.273], [3.119, 3.834, 19.306], [3.133, 8.724, 21.315], [3.108, 2.531, 17.847], [6.032, 1.588, 12.317], [8.281, 8.778, 15.17], [6.604, 5.603, 11.426], [5.726, 3.092, 11.116], [10.024, 8.95, 19.086], [10.136, 9.065, 16.166], [3.074, -0.042, 17.756], [8.742, 1.063, 18.154], [1.53, 2.677, 13.418], [10.263, 7.713, 17.697], [0.381, 5.249, 8.496], [6.326, 0.222, 16.734], [9.985, 4.639, 14.768], [3.118, 2.227, 14.459], [4.16, 1.722, 12.974], [1.28, 4.886, 19.519], [2.698, 8.077, 15.345], [1.582, 2.091, 15.866], [4.374, 1.661, 15.752], [2.797, 3.858, 16.528]]}, "run_times": ["melt and quench of 2 cells with the learned potential PET-MAD, 64 runs (164 atoms): 2,127 to 5,883 s each on 4 vCPUs (AMD EPYC, Intel Xeon).", "r²SCAN relaxation, 125 runs (164 atoms): 100 to 627 s each on 16 vCPUs (AMD EPYC, Intel Xeon).", "HSE06 single point, 4 runs (164 atoms): 667 to 823 s each on 16 vCPUs (AMD EPYC, Intel Xeon)."]}